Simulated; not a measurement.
{"formula": "RhPdGe2", "space_group": "Pmc2_1", "property": "electric field gradients and quadrupole couplings", "method": {"name": "r²SCAN", "program": "our DFT code", "known_error": "In our tests on 74 crystals, 83 quadrupole couplings of various elements lay typically 10% from the measured ones, and within 25% four times in five, though small ones can be far off."}, "notes": ["The gradients are for atoms at rest. Vzz is the tensor's principal value of largest size. A coupling is the size of eQVzz/h, for the isotope's tabulated quadrupole moment Q (Stone, IAEA, INDC(NDS)-0833, 2021). A site's number counts its element's sites in the structure's order.", "The gradient at Pd is what is left of large parts that cancel. In our repeats of gradients over 0.3 × 10²¹ V/m² that passed our other checks, our DFT code's and VASP's sizes differed by over a quarter at 3 of 36 sites of Pd and 12 of 55 of Pt."], "caution": "Some of these results are doubtful; see the notes after them.", "structure": {"cell": {"a": 3.52, "b": 6.305, "c": 5.622}, "sites": [["Rh", "2a", 0, 0.0524, 0], ["Pd", "2b", 0.5, 0.4442, 0.0035], ["Ge", "2a", 0, 0.3175, 0.3177], ["Ge", "2b", 0.5, 0.1629, 0.6931]], "relaxed_in": "r²SCAN", "starting_structure": "a calculated one from the Open Quantum Materials Database"}, "values": {"sites": {"Rh": {"Vzz_1e21_V_per_m2": 3.19, "asymmetry": 0.35}, "Pd": {"Vzz_1e21_V_per_m2": 4.28, "asymmetry": 0.37, "isotope": "105Pd", "quadrupole_coupling_size_MHz": 68.3, "highest_NQR_line_MHz": 20.0}, "Ge1": {"Vzz_1e21_V_per_m2": -8.54, "asymmetry": 0.38, "Vzz_axis": "at 17° to its shortest bond (to Rh)", "isotope": "73Ge", "quadrupole_coupling_size_MHz": 40.5, "highest_NQR_line_MHz": 6.67}, "Ge2": {"Vzz_1e21_V_per_m2": 8.3, "asymmetry": 0.56, "Vzz_axis": "at 85° to its shortest bond (to Rh)", "isotope": "73Ge", "quadrupole_coupling_size_MHz": 39.3, "highest_NQR_line_MHz": 6.39}}}, "ground_state": {"method": "r²SCAN", "program": "our DFT code", "energy_above_hull_meV_per_atom": 0, "magnetic_order": "none"}, "notes_on_the_results": {"notes": ["By Löwdin's projections, Ge1's p orbital along the axis of Vzz holds 0.98 electrons, and the two across it 0.86 each on average; Ge2's p orbital along the axis of Vzz holds 0.83 electrons, and the two across it 0.93 each on average. These counts move charge from anions to cations, so they compare only between sites with like neighbours, and to about 0.03 electron. In our tests an imbalance of under 0.2 electron followed the gradient poorly.", "At Rh and Pd, a coarser mesh of k-points may change the gradient by up to a quarter, or by 0.04 × 10²¹ V/m² where it is small."]}, "run_times": {"this_property": ["Our DFT code, r²SCAN single point with electric field gradients, 2 runs (8 atoms): 27 s (1,456 k-points) and 39 s (3,192 k-points) on 16 vCPUs (AMD EPYC).", "Our DFT code, r²SCAN single point (8 atoms, 672 k-points): 62 s on 4 vCPUs (AMD EPYC).", "Together these used 22 vCPU-minutes."]}}